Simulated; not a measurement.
{"formula": "InIrO4", "space_group": "P2_1/c", "property": "magnetic ground state among collinear orders", "method": {"name": "r²SCAN", "program": "The DFT code, and the DFT code for spin–orbit coupling, in r²SCAN's locally collinear form", "known_error": "On oxides and halides that come out as metals without a U in our tests, it told rightly whether a magnet has a net moment or is an antiferromagnet in 25 of 44, and gave moments to 32 of 38 that have no magnetic order. Its competing phases and elements may have used one too. Put on one zero, their energies agreed within 0.13 meV per atom in nine of ten, but about one magnetic run in fifty ended in another state."}, "notes": ["The moments are spins alone, and a site's is that within a sphere whose radius is about 0.4 of its atom's shortest bond. That holds only a third to three quarters of a 4d or 5d ion's spin.", "A label such as O1 counts that element's sites, in the structure's order.", "The values with spin–orbit coupling rest on a further run, with no atom moved and the spins started along c. All the others leave it out.", "Without a U, r²SCAN can turn an insulating oxide or halide with moments into a metal.", "The magnetic orders were compared without spin–orbit coupling, which is strong on Ir, and can change which is lowest.", "r²SCAN can give a metal moments that are too large, or that the real one lacks, and can choose the wrong order."], "caution": "Some of these results are doubtful; see the notes after them.", "values": {"magnetic_order": "antiferromagnetic", "kind_of_order_is_decided_in_this_method": true, "net_moment_μB_per_formula_unit": 0.0, "site_moments_μB": {"Ir": [0.58, -0.58], "O1": [0.13, -0.13]}, "with_spin_orbit": {"sizes_of_spin_moments_μB": {"Ir": 0.51}}, "without_it_on_the_same_k_points": {"sizes_of_spin_moments_μB": {"Ir": 0.58}}, "list_of_orders": [{"order": "the ground state's order (spins opposed in all of the Ir–Ir pairs at 3.63 Å, none at 5.55 Å and all at 5.73 Å)", "energy_meV_per_magnetic_atom": -68}, {"order": "spins opposed in all of the Ir–Ir pairs at 3.63 Å, none at 5.55 Å and none at 5.73 Å", "energy_meV_per_magnetic_atom": -60}, {"order": "spins opposed in half of the Ir–Ir pairs at 3.63 Å, none at 5.55 Å and all at 5.73 Å", "energy_meV_per_magnetic_atom": -27}, {"order": "spins opposed in half of the Ir–Ir pairs at 3.63 Å, all at 5.55 Å and all at 5.73 Å (0.2 to 0.5 μB on Ir)", "energy_meV_per_magnetic_atom": -24}, {"order": "parallel spins (0.3 μB on Ir)", "energy_meV_per_magnetic_atom": 0}]}, "structure": {"cell": {"a": 5.741, "b": 4.683, "c": 5.545, "beta": 108.92}, "sites": [["In", "2a", 0, 0, 0], ["Ir", "2d", 0.5, 0, 0.5], ["O", "4e", 0.1693, 0.1601, 0.3713], ["O", "4e", 0.3709, 0.7104, 0.6739]], "relaxed_in": "r²SCAN", "starting_structure": "a calculated one from the Open Quantum Materials Database"}, "ground_state": {"method": "r²SCAN", "program": "The DFT code, and the DFT code for spin–orbit coupling, in r²SCAN's locally collinear form", "energy_above_hull_meV_per_atom": 24}, "notes_on_the_results": {"notes": ["By their coarse meshes of k-points, the list's energies can be several meV off.", "Spins are opposed in all of the Ir–Ir pairs at 3.63 Å and in none at 4.68 Å. The spins form alternating (1 0 −2) layers, 2.7 Å apart.", "This is the lowest state found from 11 collinear starts. The list's distances and energies, per Ir, are from rougher runs with fewer k-points, on the structure relaxed from parallel spins. With the two compared states relaxed and with the full k-points, this state lies 66 meV per Ir below parallel spins. The list leaves out further states, from −21 up.", "By the formula's charges, its Ir has four 5d electrons, and in an octahedron spin–orbit coupling usually leaves such an ion with no moment (J = 0). So the real crystal may well have no moments on Ir, and no order of them. In our tests K₂OsBr₆ and Ba₂YIrO₆ kept their moments even with the coupling, though both are really non-magnetic (Warzanowski et al., doi:10.1103/PhysRevB.108.125120, 2023; and Hammerath et al., arXiv:1707.06027, 2017).", "The spins' common axis was held where it started, and another may be lower in energy.", "With spin–orbit coupling, Ir's spin density can point many ways within each atom, and r²SCAN has no unique form for that. The run with it takes the locally collinear form, which follows the spin's direction at each point. The gap and Ir's spin can depend strongly on that choice, and on the code. The projected form, which is the DFT code's default and takes only the spin along one axis, tends to give narrower gaps, and the multicollinear form wider ones. None is known to be the most accurate.", "The integral of the spin density's size, whatever its direction, is 1.10 μB per formula unit with the coupling and 1.24 without it."]}}